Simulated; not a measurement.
{"material": "WRh₃ on 3C-SiC(001)", "family": "contacts to silicon carbide", "design": {"semiconductor": "3C-SiC", "face": "(001)", "contact": "WRh3"}, "name": "WRh₃ on 3C-SiC(001)", "semiconductor": "3C-SiC", "semiconductor_face": "(001)", "contact": "WRh3", "contact_structure": "relaxed from COD 1523678", "contact_space_group": "P6_3/mmc", "spin": "none, so any magnetic order is left out", "terminating_element": null, "segregated_element": null, "method": "Periodic cells of alternating semiconductor and contact, each with two interfaces and its own orientation of the contact, which takes the strain. The learned potential PET-MAD chose each cell's endings and arrangement. Our DFT code then relaxed all but the semiconductor's middle in r²SCAN (PAW, 480 eV). A barrier joins r²SCAN's Fermi level to the bulk's HSE06 band edges through the electrostatic potential in that middle, with spin–orbit coupling in the valence edge. It and the interface energy are means of the cell's two interfaces. The interface energy is against the bulk semiconductor and the strained contact, whose strain energy is the learned potential's, at the chemical potentials given, and against the pure element for any added atoms. A relaxation has settled once its forces are under 0.12 eV/Å and the next step promises under 0.03 eV, or once they are under 0.35 eV/Å and two steps have gained under 0.03 eV.", "check_against_measurements": {"summary": "This method failed its comparison with measurements on such contacts. Against 8 published barriers of cleanly laid or reacted contacts on bare 6H-SiC, it was 0.39 eV off (root mean square), and 0.18 eV too high on average. Seven more, on oxygen-covered 3C-SiC, were 0.71 eV too low. Over all 15, the difference between two contacts was 0.51 eV off, which is worse than the 0.41 eV of predicting none, and had the right sign in only 12 of 23 pairs that differ by 0.2 eV or more. Most compounds, and interface energies, are unchecked. The calculated gaps are 0.11 to 0.14 eV under the measured ones in Hara's thesis (Kyoto University). So these values are this method's, and aren't known to be a real contact's.", "properties": {}}, "notes": ["every interface is clean and at 0 K; the search lets the outer 3 to 4 Å of each crystal mix, which for a reactive metal can take up most or all of the contact, as that may be only 11 Å thick", "the search is short and can miss the lowest arrangement, and the barriers have no image lowering or band bending", "the k-mesh is shifted to leave out the zone's centre, so states at a band's very edge aren't sampled; a negative barrier means that the Fermi level lies in the band, and its size is rough", "VASP supplied the band edges' small steps from the k-mesh to the true extrema, and the spin–orbit shift"], "caution": "Some of these results are doubtful; see the notes after them.", "electron_barrier_eV": 0.7, "hole_barrier_eV": 1.53, "hse06_band_gap_eV": 2.22, "interface_energy_J_per_m2": 1.39, "values_are": "means over the cells", "cells_without_a_result": 0, "barrier_standard_error_eV": 0.27, "barrier_standard_error_is": "from the 0.27 eV by which such a contact's cells usually scatter", "chemical_potentials_against_the_elements_eV": {"Si": -0.36, "C": -0.36, "W": -0.56, "Rh": -0.19}, "cells": [{"contact_face": "(11-21)", "contact_strains_percent": [2.8, -5.1], "area_angstrom2": 47.4, "formula": "C45Rh33Si52W9", "electron_barrier_eV": 0.7, "hole_barrier_eV": 1.53, "interface_energy_J_per_m2": 1.39, "rough_electron_barriers_at_the_semiconductors_upper_and_lower_faces_from_the_field_in_its_middle_eV": [0.45, 0.94], "k_mesh": [4, 4, 1], "largest_force_eV_per_angstrom": 0.108, "relaxation_settled": true, "thickest_mixed_layer_angstrom": 1.9, "contact_atoms": 42, "contact_atoms_over_3.6_angstrom_from_the_semiconductors": 21, "structure_from_the_learned_potential": {"lattice_angstrom": [[3.079, 6.157, 0.0], [-6.157, 3.079, 0.0], [-1.943, -2.752, 34.544]], "species": ["W", "Rh", "Rh", "Rh", "Rh", "Rh", "Rh", "W", "Si", "Si", "Rh", "Rh", "Rh", "Rh", "Si", "Si", "Si", "Si", "C", "C", "C", "C", "C", "Si", "Si", "Si", "Si", "Si", "C", "C", "C", "C", "C", "Si", "Si", "Si", "Si", "Si", "C", "C", "C", "C", "C", "Si", "Si", "Si", "Si", "Si", "C", "C", "C", "C", "C", "Si", "Si", "Si", "Si", "Si", "C", "C", "C", "C", "C", "Si", "Si", "Si", "Si", "Si", "C", "C", "C", "C", "C", "Si", "Si", "Si", "Si", "Si", "C", "C", "C", "C", "C", "Si", "Si", "Si", "Si", "Si", "C", "C", "C", "C", "C", "Si", "Si", "Si", "Si", "Si", "C", "C", "C", "C", "C", "Si", "Si", "Si", "Si", "Si", "Rh", "Rh", "Si", "Rh", "Rh", "W", "Rh", "Rh", "Rh", "W", "Rh", "Rh", "Rh", "W", "Rh", "Rh", "Rh", "W", "Rh", "Rh", "Rh", "W", "Rh", "Rh", "Rh", "W", "Rh", "Rh", "Rh", "W", "Rh"], "cartesian_positions_angstrom": [[0.139, 6.715, -14.604], [-4.422, 5.115, -14.576], [1.792, 4.697, -14.535], [-2.845, 3.073, -14.482], [-0.725, 1.888, -13.276], [-2.325, 6.642, -13.25], [-0.632, 4.587, -13.196], [-5.301, 2.975, -13.205], [1.493, 3.197, -12.591], [1.363, 5.924, -12.444], [-3.172, 4.375, -12.152], [-3.161, 1.658, -12.149], [-0.033, 3.046, -10.92], [2.23, 4.659, -10.735], [-1.585, 7.734, -10.368], [-1.722, 4.637, -10.362], [-1.71, 1.52, -10.317], [-4.474, 4.558, -10.283], [-1.54, 6.161, -9.292], [1.571, 6.162, -9.289], [1.533, 3.073, -9.281], [-1.572, 3.101, -9.21], [-4.617, 3.064, -9.2], [0.026, 6.124, -8.224], [-3.09, 6.184, -8.199], [3.059, 6.164, -8.178], [0.007, 3.093, -8.15], [-3.088, 3.077, -8.13], [0.003, 7.671, -7.091], [-3.086, 7.703, -7.083], [-3.081, 4.641, -7.08], [0.003, 4.626, -7.079], [0.001, 1.546, -7.074], [-1.539, 7.69, -5.998], [-1.54, 4.628, -5.992], [-1.541, 1.537, -5.992], [-4.618, 4.625, -5.988], [1.541, 4.621, -5.987], [-4.617, 3.078, -4.904], [1.538, 3.083, -4.895], [1.54, 6.158, -4.896], [-1.542, 3.082, -4.904], [-1.54, 6.16, -4.897], [0.0, 6.157, -3.81], [-3.079, 3.079, -3.81], [-3.079, 6.157, -3.81], [0.0, 0.0, -3.81], [0.0, 3.079, -3.81], [-3.079, 1.539, -2.721], [-3.079, 4.618, -2.721], [-3.079, 7.696, -2.721], [0.0, 1.539, -2.721], [0.0, 4.618, -2.721], [1.539, 4.618, -1.633], [-1.539, 1.539, -1.633], [-1.539, 4.618, -1.633], [-1.539, 7.696, -1.633], [-4.618, 4.618, -1.633], [1.539, 6.157, -0.544], [-1.539, 3.079, -0.544], [-1.539, 6.157, -0.544], [-4.618, 3.079, -0.544], [1.539, 3.079, -0.544], [-3.079, 6.157, 0.544], [0.0, 0.0, 0.544], [0.0, 3.079, 0.544], [0.0, 6.157, 0.544], [-3.079, 3.079, 0.544], [-3.079, 7.696, 1.633], [0.0, 1.539, 1.633], [0.0, 4.618, 1.633], [-3.079, 1.539, 1.633], [-3.079, 4.618, 1.633], [-1.539, 4.618, 2.721], [-1.539, 7.696, 2.721], [-4.618, 4.618, 2.721], [1.539, 4.618, 2.721], [-1.539, 1.539, 2.721], [-1.539, 6.157, 3.81], [-4.618, 3.079, 3.81], [1.539, 3.079, 3.81], [1.539, 6.157, 3.81], [-1.539, 3.079, 3.81], [-0.002, 3.078, 4.902], [0.001, 6.149, 4.899], [-3.078, 3.081, 4.901], [-3.078, 6.154, 4.891], [0.002, 0.0, 4.902], [-0.001, 7.691, 5.982], [-3.083, 7.686, 5.982], [-3.068, 4.629, 5.997], [-0.016, 4.609, 6.003], [0.011, 1.544, 6.002], [-1.544, 7.662, 7.063], [1.535, 4.607, 7.066], [-1.544, 1.552, 7.075], [-4.592, 4.622, 7.089], [-1.55, 4.624, 7.121], [1.506, 6.148, 8.108], [-4.598, 3.042, 8.116], [-4.579, 6.175, 8.194], [-1.557, 3.09, 8.203], [-1.536, 6.169, 8.246], [-0.005, 0.041, 9.078], [0.034, 3.078, 9.277], [-3.167, 2.734, 9.309], [0.056, 6.27, 9.345], [-3.073, 6.134, 9.375], [-1.823, 4.096, 10.595], [-0.067, 1.468, 10.822], [-3.218, 8.057, 11.058], [0.488, 5.075, 11.433], [-3.948, 5.872, 11.613], [-2.479, 1.389, 11.668], [-4.147, 3.231, 11.724], [-1.979, 7.278, 12.991], [-0.423, 2.854, 12.979], [-2.075, 4.727, 13.009], [2.555, 6.305, 13.068], [-4.536, 4.607, 14.119], [-2.95, 2.534, 14.126], [1.658, 4.077, 14.101], [0.086, 6.088, 14.089], [-2.402, 8.596, 15.338], [-2.463, 6.019, 15.336], [-0.899, 1.414, 15.328], [-0.888, 3.971, 15.366], [-0.335, 7.433, 16.511], [1.243, 5.391, 16.479], [-3.396, 3.837, 16.509], [1.207, 2.805, 16.495], [-1.308, 5.258, 17.658], [-1.335, 2.658, 17.685], [-2.866, 7.287, 17.654], [0.254, 0.619, 17.654], [0.776, 4.127, 18.842], [-3.833, 5.147, 18.886], [0.783, 6.678, 18.938], [-3.845, 2.536, 18.912]]}, "structure_relaxed_in_r2scan": {"lattice_angstrom": [[3.079, 6.157, 0.0], [-6.157, 3.079, 0.0], [-2.011, -2.78, 34.532]], "species": ["W", "Rh", "Rh", "Rh", "Rh", "Rh", "Rh", "W", "Si", "Si", "Rh", "Rh", "Rh", "Rh", "Si", "Si", "Si", "Si", "C", "C", "C", "C", "C", "Si", "Si", "Si", "Si", "Si", "C", "C", "C", "C", "C", "Si", "Si", "Si", "Si", "Si", "C", "C", "C", "C", "C", "Si", "Si", "Si", "Si", "Si", "C", "C", "C", "C", "C", "Si", "Si", "Si", "Si", "Si", "C", "C", "C", "C", "C", "Si", "Si", "Si", "Si", "Si", "C", "C", "C", "C", "C", "Si", "Si", "Si", "Si", "Si", "C", "C", "C", "C", "C", "Si", "Si", "Si", "Si", "Si", "C", "C", "C", "C", "C", "Si", "Si", "Si", "Si", "Si", "C", "C", "C", "C", "C", "Si", "Si", "Si", "Si", "Si", "Rh", "Rh", "Si", "Rh", "Rh", "W", "Rh", "Rh", "Rh", "W", "Rh", "Rh", "Rh", "W", "Rh", "Rh", "Rh", "W", "Rh", "Rh", "Rh", "W", "Rh", "Rh", "Rh", "W", "Rh", "Rh", "Rh", "W", "Rh"], "cartesian_positions_angstrom": [[0.168, 6.768, -14.583], [-4.401, 5.164, -14.578], [1.834, 4.757, -14.528], [-2.85, 3.127, -14.482], [-0.739, 1.918, -13.35], [-2.284, 6.669, -13.316], [-0.615, 4.607, -13.228], [-5.305, 2.99, -13.197], [1.458, 3.237, -12.605], [1.355, 5.946, -12.403], [-3.21, 4.464, -12.146], [-3.146, 1.742, -12.155], [-0.078, 3.008, -10.978], [2.189, 4.62, -10.704], [-1.618, 7.732, -10.38], [-1.719, 4.617, -10.36], [-1.715, 1.518, -10.3], [-4.505, 4.569, -10.262], [-1.529, 6.146, -9.298], [1.572, 6.157, -9.281], [1.542, 3.061, -9.251], [-1.582, 3.095, -9.194], [-4.627, 3.058, -9.2], [0.018, 6.115, -8.214], [-3.078, 6.176, -8.19], [3.066, 6.154, -8.165], [0.004, 3.087, -8.147], [-3.102, 3.072, -8.126], [0.0, 7.666, -7.086], [-3.08, 7.694, -7.075], [-3.081, 4.63, -7.07], [0.001, 4.618, -7.073], [-0.001, 1.541, -7.07], [-1.539, 7.686, -5.992], [-1.541, 4.621, -5.988], [-1.542, 1.534, -5.991], [-4.618, 4.621, -5.985], [1.542, 4.616, -5.988], [-4.616, 3.075, -4.901], [1.538, 3.08, -4.893], [1.54, 6.155, -4.896], [-1.542, 3.077, -4.899], [-1.539, 6.155, -4.894], [0.0, 6.157, -3.81], [-3.079, 3.079, -3.81], [-3.079, 6.157, -3.81], [0.0, 0.0, -3.81], [0.0, 3.079, -3.81], [-3.079, 1.539, -2.721], [-3.079, 4.618, -2.721], [-3.079, 7.696, -2.721], [0.0, 1.539, -2.721], [0.0, 4.618, -2.721], [1.539, 4.618, -1.633], [-1.539, 1.539, -1.633], [-1.539, 4.618, -1.633], [-1.539, 7.696, -1.633], [-4.618, 4.618, -1.633], [1.539, 6.157, -0.544], [-1.539, 3.079, -0.544], [-1.539, 6.157, -0.544], [-4.618, 3.079, -0.544], [1.539, 3.079, -0.544], [-3.079, 6.157, 0.544], [0.0, 0.0, 0.544], [0.0, 3.079, 0.544], [0.0, 6.157, 0.544], [-3.079, 3.079, 0.544], [-3.079, 7.696, 1.633], [0.0, 1.539, 1.633], [0.0, 4.618, 1.633], [-3.079, 1.539, 1.633], [-3.079, 4.618, 1.633], [-1.539, 4.618, 2.721], [-1.539, 7.696, 2.721], [-4.618, 4.618, 2.721], [1.539, 4.618, 2.721], [-1.539, 1.539, 2.721], [-1.539, 6.157, 3.81], [-4.618, 3.079, 3.81], [1.539, 3.079, 3.81], [1.539, 6.157, 3.81], [-1.539, 3.079, 3.81], [-0.001, 3.078, 4.902], [0.001, 6.151, 4.896], [-3.077, 3.083, 4.9], [-3.078, 6.156, 4.891], [0.005, 0.001, 4.899], [0.007, 7.693, 5.977], [-3.075, 7.69, 5.978], [-3.068, 4.631, 5.995], [-0.016, 4.612, 5.995], [0.018, 1.541, 6.003], [-1.532, 7.667, 7.055], [1.537, 4.61, 7.051], [-1.536, 1.546, 7.067], [-4.585, 4.621, 7.093], [-1.55, 4.626, 7.116], [1.516, 6.146, 8.1], [-4.577, 3.033, 8.129], [-4.585, 6.184, 8.179], [-1.547, 3.088, 8.186], [-1.525, 6.174, 8.24], [0.005, 0.003, 9.081], [0.037, 3.079, 9.271], [-3.131, 2.739, 9.311], [0.069, 6.242, 9.339], [-3.088, 6.189, 9.359], [-1.875, 4.089, 10.656], [-0.11, 1.468, 10.802], [-3.271, 8.076, 11.091], [0.449, 5.078, 11.418], [-3.986, 5.87, 11.59], [-2.51, 1.422, 11.66], [-4.194, 3.251, 11.788], [-2.036, 7.271, 13.008], [-0.469, 2.854, 12.967], [-2.131, 4.718, 13.022], [2.511, 6.324, 13.084], [-4.558, 4.638, 14.132], [-3.001, 2.537, 14.13], [1.624, 4.092, 14.091], [0.036, 6.095, 14.084], [-2.423, 8.602, 15.352], [-2.507, 6.021, 15.358], [-0.928, 1.426, 15.327], [-0.914, 3.988, 15.359], [-0.354, 7.436, 16.497], [1.214, 5.4, 16.461], [-3.443, 3.843, 16.504], [1.172, 2.816, 16.486], [-1.326, 5.284, 17.671], [-1.383, 2.692, 17.683], [-2.9, 7.311, 17.658], [0.196, 0.657, 17.646], [0.749, 4.129, 18.817], [-3.878, 5.15, 18.861], [0.735, 6.686, 18.912], [-3.894, 2.542, 18.872]]}}], "notes_on_the_results": {"notes": ["the chemical potentials given are in the middle of the range that the two crystals allow; the search could add or remove atoms at those, as if from a reservoir, and the interface energy includes what that gained; had the two crystals been their only source, with pure elements left over, the same cells would give about 2.0 J/m², or less if those elements reacted in turn", "in its cell the two crystals have mixed, so the interface isn't abrupt: the barrier there is that of the mixed layer found, and not of the contact's own crystal and face, and the interface energy includes the heat of that reaction, as far as this thin cell and short search let it go"]}, "run_times": ["structure search with the learned potential PET-MAD, 2 runs (139 to 205 atoms): 484 to 1,333 s each on 16 vCPUs (AMD EPYC, Intel Xeon).", "r²SCAN relaxation in our DFT code (139 atoms): 100 s on 16 vCPUs (AMD EPYC).", "r²SCAN single point in our DFT code (139 atoms): 352 s on 16 vCPUs (AMD EPYC)."]}